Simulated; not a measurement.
{"formula": "CaNb2O4", "space_group": "Pbcm", "property": "point defect", "of": {"defect": "O vacancy", "site": ["O", "4d", 0.4941, 0.6402, 0.25]}, "method": {"name": "DD-RSH-CAM supercell at one k-point, with the atoms relaxed from where r²SCAN left them after a search in PBEsol, and corrected for its size, with r²SCAN's changes of energy in a larger supercell of 224 atoms", "program": "VASP 6.6.1, with our DFT code for the band gap and the permittivities, and pydefect 0.10.1 for the correction", "known_error": "Seven anion vacancies' levels were 0.2 eV from measured ones on average; those tests had no larger supercell and no relaxation in the hybrid."}, "notes": ["An element's sites are numbered in the order in which the structure lists them.", "The remaining notes are on the crystal's structure and ground state.", "The gap in r²SCAN is typically 20 to 30% too narrow, by our tests."], "caution": "Some of these results are doubtful; see the notes after them.", "values": {"host_band_gap_eV": 2.25, "stable_charges": [0, -1, -2], "transition_levels": [{"charges": "0/-1", "above_valence_band_eV": 1.48, "below_conduction_band_eV": 0.77}, {"charges": "-1/-2", "above_valence_band_eV": 2.14, "below_conduction_band_eV": 0.11}], "capture_of_a_carrier": {"charge_before": -1, "captures": "hole", "zero_phonon_line_eV": 1.48, "relaxation_energy_eV": 0.29, "mean_phonon_energy_meV": 56, "huang_rhys_factor": 5.2, "classical_barrier_to_nonradiative_capture_eV": 1.22, "emission_peak_if_radiative_eV": 1.19, "emission_width_at_300_K_eV": 0.34}}, "structure": {"cell": {"a": 5.058, "b": 11.898, "c": 5.844}, "sites": [["Ca", "4d", 0.1915, 0.0037, 0.25], ["Nb", "4c", 0.3439, 0.25, 0], ["Nb", "4d", 0.1597, 0.7464, 0.25], ["O", "4d", 0.4861, 0.8565, 0.25], ["O", "4d", 0.4941, 0.6402, 0.25], ["O", "8e", 0.0074, 0.1379, 0.5043]], "relaxed_in": "r²SCAN", "starting_structure": "a measured one from the Crystallography Open Database"}, "ground_state": {"method": "r²SCAN", "program": "our DFT code", "energy_above_hull_meV_per_atom": 0, "magnetic_order": "none"}, "notes_on_the_results": {"notes": ["Charges from +2 to −2 were calculated, in a supercell of 112 atoms whose images lie 11.7 Å apart. There, at one mean-value k-point, away from Γ, VASP relaxed 30 defect structures with PBEsol, and then, with r²SCAN, the best at each charge that the defect held. A relaxation stops, often at its first step in the second functional, once it is predicted to gain under 4 meV more in the first or 8 meV in the second, and that gain is counted. One that runs out of steps may have up to 50 meV left. The size correction (after Kumagai and Oba) uses a static permittivity of 7.8 to 14.0 by axis. Each of three sites of O had its own search through the charges. The numbers here are for the site O2, on which the defect costs least in r²SCAN, to within 0.1 eV, in mid-gap.", "VASP then relaxed the perfect cell and three of the defect's structures in DD-RSH-CAM, on the same lattice. The perfect cell's atoms moved by up to 0.03 Å, which gained 0.41 eV, and the defect's structures were given the same moves beforehand. The valence-band top is the perfect cell's highest level, moved by r²SCAN's step from its k-point to the true top. The gap of 2.25 eV is DD-RSH-CAM's by our DFT code on r²SCAN's structure, less the 0.02 eV by which relaxing narrowed it at the cell's k-point. DD-RSH-CAM's share of exact exchange falls from 100% at short range to 13% at long range, which is the inverse of the crystal's electronic permittivity, and is half way between at 0.3 Å. Where a band edge is made of d levels whose shell isn't full, DD-RSH-CAM's gap can be far too wide: by 1 to 3 eV in the monoxides from MnO to NiO (Liu et al., 2020, J. Phys.: Condens. Matter 32, 015502). In our tests it is 0.7 eV too wide in TiO₂, whose shell is empty, and in LiCoO₂, whose cobalt has no moment, it is 6.5 eV where HSE06 gives 4.2.", "With r²SCAN, VASP also relaxed the states that are stable or nearly so in a larger supercell, of 224 atoms whose images lie 15.5 Å apart, and corrected them likewise. That changed their energies by +0.01 eV at 0, −0.03 eV at −1 and −0.04 eV at −2. DD-RSH-CAM wasn't run in that cell, and its energies at those charges are given the same changes.", "As the Fermi level rises through the gap, the defect's charge goes from 0 to −1, then −2. (0/−1) lies 1.48 eV above the valence-band top and 0.77 eV below the conduction-band bottom. (−1/−2) lies 2.14 eV above the valence-band top and 0.11 eV below the conduction-band bottom. No positive state was found to be stable in the gap.", "Counting from the valence-band top, the study from r²SCAN's energies, in HSE06's gap of 2.1 eV, has (0/−1) at 1.41 eV; (−1/−2) at 1.95 eV. That puts (0/−1) 0.67 eV and (−1/−2) 0.13 eV below HSE06's conduction-band bottom.", "At a charge of 0, its 3 nearest Nb (at first 2.10 Å away) move by under 0.05 Å on average, its nearest Ca (at first 2.28 Å away) moves by under 0.05 Å on average, and its nearest O (at first 2.53 Å away) moves by under 0.05 Å on average. At a charge of −1, with one unpaired electron and 69% of the atoms' spin on two Nb, its 3 nearest Nb (at first 2.10 Å away) move by under 0.05 Å on average, its nearest Ca (at first 2.28 Å away) moves about 0.05 Å inwards, and its nearest O (at first 2.53 Å away) moves by under 0.05 Å on average. At a charge of −2, its 3 nearest Nb (at first 2.10 Å away) move by under 0.05 Å on average, its nearest Ca (at first 2.28 Å away) moves about 0.15 Å inwards, and its nearest O (at first 2.53 Å away) moves by under 0.05 Å on average.", "The defect's own relaxation in DD-RSH-CAM gained 0.00 eV at 0, 0.02 eV at −1 and 0.03 eV at −2.", "At a charge of −1 the defect can capture a hole from the valence-band top, which frees 1.48 eV. The atoms then move, by 1.2 amu^½ Å in mass-weighted distance, and give 0.29 eV to phonons, so the emission peaks at 1.19 eV. Of that relaxation, 0.07 eV is the correction for the cell's size, mostly for the ions' polarisation beyond it. The motion and its forces are only those within the cell. By the forces that set off that motion, the phonons' mean energy is 56 meV, and so the Huang–Rhys factor is 5.2. That makes the band 0.30 eV wide at half its height in the cold, and 0.34 eV at 300 K. The two states' parabolas cross 1.2 eV up, which is the classical barrier to capture without light. Any error in DD-RSH-CAM's gap passes into these energies. Stiff modes rule the phonons' mean energy, so the Huang–Rhys factor is a lower bound. This hybrid's light wasn't checked against measurement.", "That near the conduction-band bottom, and at so high a charge, (−1/−2) may not lie in the gap at all, given the error of the correction for the cell's size.", "The levels on the other sites are only for information, and are from r²SCAN's energies in the first supercell, counted from HSE06's valence-band top. On O1 it costs 0.04 eV more in mid-gap, and has (0/−1) at 1.42 eV; (−1/−2) at 2.02 eV. On O3 it costs 0.32 eV more in mid-gap, and has (0/−1) at 1.44 eV; (−1/−2) at 2.04 eV."]}, "run_times": {"this_property": ["Our DFT code, r²SCAN DFPT permittivity and Born charges with their ground state (28 atoms, 48 k-points, further k-points of its own for the field's response): 52 s on 16 vCPUs (AMD EPYC).", "Our DFT code, RPA@r²SCAN dielectric matrix at one q-point with its ground state (28 atoms, 2 k-points, 1,467 empty bands, 150 eV screening cutoff): 49 s on 16 vCPUs (AMD EPYC).", "Our DFT code, DD-RSH-CAM single point (28 atoms, 24 k-points): 2.1 min on 16 vCPUs (AMD EPYC).", "Our DFT code, DD-RSH-CAM's screened stand-in single point with band energies (28 atoms, 24 k-points, bands at 6 k-points): 3.9 min on 16 vCPUs (AMD EPYC).", "Our DFT code, r²SCAN single point (28 atoms, 24 k-points): 13 s on 4 vCPUs (AMD EPYC).", "Our DFT code, HSE06 single point with band energies (28 atoms, 24 k-points, bands at 6 k-points): 2.9 min on 16 vCPUs (AMD EPYC).", "Our DFT code, r²SCAN single point with band energies (28 atoms, 64 k-points, bands at 4 k-points): 30 s on 4 vCPUs (AMD EPYC).", "Our DFT code, r²SCAN DFPT Γ-point phonons, permittivity and Born charges with their ground state (28 atoms, 48 k-points, further k-points of its own for the field's response): 2.2 min on 16 vCPUs (AMD EPYC).", "pydefect, finite-size charge corrections, 35 runs: 2 to 4 s each on 4 vCPUs, summing to 84 s.", "Its runs, timed or not, include those on the perfect crystal, and the semilocal search for the defect's structures."]}}